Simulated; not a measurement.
{"formula": "MnGeS4", "space_group": "C2/m", "property": "dielectric response", "method": {"name": "r²SCAN+rVV10 finite displacements for the vibrations and the Born charges, by forces and Berry phases, and PBEsol+U (U = 3.9 eV on Mn) perturbation theory for the electronic permittivity, at 0 K, in its magnetic order", "program": "dft", "known_error": "In our tests on magnetic insulators, nearly all with a U, PBEsol's electronic permittivity on its own structures was typically 17% above the measured one (17 crystals, whose mean errors ran from 5 to 40%), and in CrN, where it stood in as it does here, both permittivities were about 35% above those of one measured film, but no tested crystal was made of layers or chains."}, "notes": ["The indices and the reflectance, at normal incidence, hold well below the gap and above the vibrations, and the polarisability is by Clausius and Mossotti's relation. A single permittivity is a mean over directions, and the single index and the reflectance follow from the mean electronic permittivity. The principal indices are listed lowest first, and the birefringence is their spread.", "Tensors have x along a and y in the plane of a and b, and a Born tensor is that of the atom at its site's listed position, with a row for each direction of the field. An element's sites are numbered in the structure's order.", "The listed frequencies are harmonic, at Γ and transverse, with each degenerate set given once. Stability away from Γ wasn't calculated.", "The remaining notes are on the crystal's structure and ground state.", "Without a U, the gap in r²SCAN+rVV10 of a compound with moments on an open d shell can be several times too narrow.", "r²SCAN+rVV10 can choose the wrong magnetic order, or give one to a crystal that really has none."], "caution": "Some of these results are doubtful; see the notes after them.", "values": {"static_permittivity": 20.9, "electronic_permittivity": 13.6, "ionic_permittivity": 7.37, "refractive_index": 3.68, "principal_refractive_indices": [2.905, 3.879, 4.148], "birefringence": 1.243, "reflectance_below_the_gap": 0.328, "electronic_polarisability_Å3_per_formula_unit": 22.1, "static_permittivity_tensor": [[12.8, 0, -7.4], [0, 28.3, 0], [-7.4, 0, 21.7]], "electronic_permittivity_tensor": [[10.3, 0, -3.0], [0, 17.2, 0], [-3.0, 0, 13.1]], "born_charges_e": [{"site": "Mn", "mean": 2.98, "tensor": [[1.0, 0, -1.02], [0, 5.14, 0], [-0.63, 0, 2.81]]}, {"site": "Ge", "mean": 3.92, "tensor": [[2.39, 0, -2.11], [0, 4.58, 0], [-2.53, 0, 4.8]]}, {"site": "S1", "mean": -1.74, "tensor": [[-0.82, 0, 0.95], [0, -1.88, 0], [0.76, 0, -2.52]]}, {"site": "S2", "mean": -1.71, "tensor": [[-0.87, 0, 0.61], [0, -2.98, 0], [0.82, 0, -1.28]]}], "infrared_active_frequencies_cm-1": [122, 128, 193, 244, 266, 276, 304, 357, 386], "permittivity_that_each_adds": [0.02, 0.56, 1.8, 0.95, 2.2, 1.78, 0.01, 0.01, 0.05], "other_optical_frequencies_cm-1": [220, 244, 252, 261, 322, 337], "highest_polar_longitudinal_frequency_cm-1": 390}, "structure": {"cell": {"a": 12.874, "b": 3.387, "c": 5.877, "beta": 116.56}, "sites": [["Mn", "2a", 0, 0, 0], ["Ge", "2d", 0, 0.5, 0.5], ["S", "4i", 0.1171, 0, 0.4422], ["S", "4i", 0.3849, 0, 0.0488]], "relaxed_in": "r²SCAN+rVV10", "starting_structure": "a calculated one from the Alexandria database"}, "ground_state": {"method": "r²SCAN+rVV10", "program": "dft", "energy_above_hull_meV_per_atom": 58, "magnetic_order": "antiferromagnetic"}, "notes_on_the_results": {"notes": ["Perturbation theory here doesn't take r²SCAN with spin, so the electronic permittivity is PBEsol+U's, on the same structure. HSE06 gave no electronic permittivity. The response to a field didn't converge with the k-points of our usual mesh, and no finer one was run. So PBEsol stood in for HSE06, with a U of 3.9 eV on Mn. In our tests PBEsol+U's value was 8 to 34% above HSE06's in seven magnets, and 81% in one with a narrow gap, so it doesn't compare well with another crystal's in HSE06.", "Light that passes straight through the layers has indices of 3.863 and 4.148, which differ by 0.284.", "For a field straight across the layers the static permittivity is 8.70. Of the 7.37 that the ions add to the mean permittivity, 2.20 comes from the vibration at 266 cm⁻¹ (kinetic energy 50% Mn and 49% S), 1.80 from that at 193 cm⁻¹ (51% Ge and 39% S) and 1.78 from that at 276 cm⁻¹ (53% S, 32% Mn and 14% Ge). The lowest vibration that adds 0.1 or more is at 128 cm⁻¹ (46% Ge, 28% S and 26% Mn), and adds 0.56. The polar vibrations' mean frequency, weighted by what each adds and taken over inverse squares, is 219 cm⁻¹.", "The lowest optical vibration's kinetic energy is 39% Ge, 34% Mn and 27% S, and the highest one's 49% S, 38% Mn and 13% Ge.", "With so narrow a gap the electronic permittivity can be far off.", "Whether it has a gap depends on its magnetic state, since it is a metal in at least one other that was tried.", "The structure's symmetry forbids piezoelectricity.", "For comparison, the crystal was relaxed again and calculated wholly in PBEsol, with a U of 3.9 eV on Mn, without dispersion forces. Its volume there is 1.8% larger. Its gap on the k-mesh is then 0.23 eV. That gives a mean electronic permittivity of 14.01 and a static one of 19.4, with the lowest vibration at 115 cm⁻¹. That relaxation, and any run in PBEsol with phonons or Berry phases, count in this record's times, but not in its values.", "A separate calculation in HSE06, on the structure that is given, and free to go on to a finer k-mesh, gave a mean electronic permittivity of 10.30."]}, "run_times": {"this_property": ["r²SCAN+rVV10 finite-difference Γ-point phonons with their ground state (12 atoms, 120 k-points, spin-polarised): 3.5 min on 16 vCPUs (Intel Xeon).", "r²SCAN+rVV10 single point with Berry-phase polarisation, 13 runs (12 atoms, 11×11×11 k-mesh, spin-polarised): 49 s to 5.7 min each on 16 vCPUs, summing to 32 min.", "HSE06 single point (12 atoms, 40 k-points, spin-polarised): 25 s on 16 vCPUs (Intel Xeon).", "HSE06 DFPT permittivity and Born charges with their ground state (12 atoms, 40 k-points, spin-polarised): 25 min on 32 vCPUs (Intel Xeon).", "PBEsol+U single point, 18 runs (12 atoms, spin-polarised): from 7 s (48 k-points) to 17 s (36 k-points, light settings) on 4 vCPUs (Intel Xeon), summing to 3.7 min.", "PBEsol+U single point, 2 runs (12 atoms, spin-polarised): 5 s (225 k-points) and 6 s (288 k-points) on 16 vCPUs (AMD EPYC).", "PBEsol+U search for the lowest filling of the orbitals, 3 runs (12 atoms, 24 k-points, spin-polarised, light settings): 12 to 17 s each on 4 vCPUs (Intel Xeon), summing to 43 s.", "PBEsol+U single point with band energies, 6 runs (12 atoms, spin-polarised): from 5 s (225 k-points, bands at 37 k-points) to 26 s (216 k-points, bands at 169 k-points) on 16 vCPUs, summing to 1.9 min.", "PBEsol+U DFPT permittivity and Born charges with their ground state (12 atoms, 225 k-points, further k-points of its own for the field's response, spin-polarised): 2.2 min on 16 vCPUs (Intel Xeon).", "PBEsol+U relaxation, 2 runs (12 atoms, spin-polarised): 15 s (216 k-points, 2 steps) and 23 s (120 k-points, 8 steps) on 16 vCPUs (Intel Xeon).", "PBEsol+U DFPT Γ-point phonons, permittivity and Born charges with their ground state (12 atoms, 216 k-points, further k-points of its own for the field's response, spin-polarised): 8.9 min on 16 vCPUs (Intel Xeon).", "Together these used 27 vCPU-hours."]}}